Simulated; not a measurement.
{"formula": "Ca2AlSn2", "space_group": "C2/m", "property": "optical response and colour of a metal", "method": {"name": "r²SCAN", "program": "dft", "known_error": "In our tests on 21 metals, its reflectance near 633 nm missed the measured one by 4 percentage points in the median, but by 19 to 28 in copper, TiN and AuAl₂, and in an earlier test by 38 in VN."}, "notes": ["The spectrum is that of independent particles, without local fields or spin–orbit coupling. The free electrons' damping isn't calculated, but taken as 0.1 eV. The transitions between bands are smeared by 0.1 eV, and their lifetimes, which would smooth peaks and dips, are left out.", "A reflectance is a flat surface's at normal incidence, and the colour is that of its mirror reflection in daylight. They and ε are means over polarisations. The film is free-standing and has that mean ε, and the sunlight is AM1.5G. The sphere is far smaller than the wavelength, and a value for a range is a mean over photon energy.", "The lowest plasmon is taken as the first energy at which ε₁ rises through zero with an ε₂ under 2, or under 5 if that zero is sharp. The strongest peak of energy loss can lie far higher. Over 8 eV ε₁ often grazes zero, so the plasmon can be many eV wide, and another zero could have counted. Its energy hasn't been tested against measurement."], "values": {"unscreened_plasma_energy_of_free_electrons_eV": 2.24, "least_unscreened_plasma_energy_over_polarisations_eV": 1.95, "polarisation_of_plasmon_and_onset": "in the direction in which the crystal conducts best", "lowest_plasmon_eV": 12.65, "interband_onset_eV": null, "reflectance_percent": {"450 nm": 55, "550 nm": 50, "633 nm": 49, "650 nm": 50}, "permittivity_at_633_nm": {"ε1": 6.4, "ε2": 20}, "interband_ε2": {"0.5 eV": 39, "0.75 eV": 29, "1 eV": 23, "1.25 eV": 15, "1.5 eV": 18, "2 eV": 19, "3 eV": 17, "5 eV": 5.9}, "colour_CIELAB": {"L*": 76, "a*": 1, "b*": -5, "C*": 5}, "sunlight_absorbed_by_an_opaque_piece_percent": 49, "daylight_through_a_10_nm_film_percent": 22, "width_of_hyperbolic_range_eV": 0.0, "absorption_of_a_small_sphere_in_water_um2_per_um3": {"400 to 700 nm": 12, "700 to 1350 nm": 5.3}, "mean_interband_ε2_from_800_to_2500_nm": 23}, "structure": {"cell": {"a": 11.731, "b": 4.712, "c": 10.984, "beta": 116.03}, "sites": [["Ca", "4i", 0.0039, 0, 0.1707], ["Ca", "4i", 0.1763, 0, 0.6044], ["Al", "4i", 0.3044, 0, 0.1562], ["Sn", "4i", 0.339, 0, 0.9218], ["Sn", "4i", 0.4632, 0, 0.6132]], "relaxed_in": "r²SCAN", "starting_structure": "a calculated one from the Alexandria database"}, "ground_state": {"method": "r²SCAN", "program": "dft", "energy_above_hull_meV_per_atom": 45, "magnetic_order": "none"}, "notes_on_the_results": {"notes": ["The free electrons' plasma energy is 2.24 eV (2.5 along b, 2.2 at 14° from a and 1.9 at 12° from c). The plasmon is given for light polarised in the direction in which the crystal conducts best. That polarisation's ε₁ first rises through zero at 1.13 eV, but with an ε₂ of 14 that is too damped to count as a plasmon. The lowest zero that is sharp, or has little loss, is the plasmon at 12.65 eV.", "Up to 8 eV, the mean ε₂ of the transitions between bands has a local peak of 22 at 2.6 eV. For light polarised in the direction in which the crystal conducts best, the ε₂ of the transitions between bands is already over 1 at 0.3 eV, the lowest energy that is looked at, so no onset is given. A clear window, in which it stays under 1 just above the plasmon, is looked for only where the plasmon lies under 5 eV.", "At 633 nm, by axis, ε is 2.6 + 25i nearly perpendicular to the ab plane, 5.3 + 15i along b and 11 + 19i at 8° from a. Depending on the polarisation, the reflectance runs from 45 to 55%, a contrast of 10 points.", "Between 0.5 and 5 eV, a small sphere of it in water absorbs with its most prominent peak at 1.18 eV, where its cross-section for each volume is 6.1 μm² per μm³ and ε is 1.7 + 13i for the polarisation that absorbs most. By 5 eV that cross-section has risen further, to 91. The sphere's plasmon needs ε₁ near −3.5 and a small ε₂.", "From 0.3 eV, the lowest energy that is looked at, to 1.12 eV, ε₁ is negative for one polarisation and positive for another, and that is the widest of several such stretches. But to count as hyperbolic it has to be larger in size than ε₂ in both, and no such range is 0.05 eV wide. Within that stretch it comes nearest at 0.72 eV, where ε is −11 + 34i along b and 20 + 35i perpendicular to the ab plane."]}, "run_times": {"this_property": ["r²SCAN single point with independent-particle optics (10 atoms, 240 k-points, 120-point k-mesh for the optics, 147 bands, k·p interpolation between the k-points): 44 s on 16 vCPUs (AMD EPYC)."]}}